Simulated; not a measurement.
{"formula": "Cs5As2Br2", "space_group": "Cmce", "property": "orbital make-up of the electronic states", "method": {"name": "r²SCAN+rVV10, with Löwdin's projections of the states", "program": "our DFT code", "known_error": "In our tests on 61 crystals, our DFT code and VASP agreed within 0.05 eV on a centre and 1 point on a share nine times in ten, but another choice of orbitals often changes a share by 10 to 60% of itself, and typically moves a centre by 0.1 eV, or by 0.3 for an early metal's d and 0.7 for a metal's p."}, "notes": ["Our DFT code projects the states on free atoms' orbitals, made orthogonal by Löwdin's method, and our own script averages over energy, so counts and shares are approximate.", "A shell's centre is the mean energy of the middle 80% of its filled states, over all its element's atoms, and its marks are the means around their 10% and 90% points. Its count includes its share of the bonds, so a formally empty shell has one too.", "Energies are from the valence-band top, and states are counted down to −17 eV. A shell may have gaps between its marks, so its centre is a mean and needn't be a level. Weight in a distant band can pull a mark far out, and the centre too.", "The shares of the highest filled and the lowest empty state are means over any states that are degenerate with them. Those within 0.3 eV can differ, since a flatter band nearby can outweigh that state.", "The rest of the states lies in shells that aren't named, such as most elements' outer s, or in no orbital, as between the atoms. Most metals' empty p shells aren't projected on, so their neighbours' counts and shares take in part of that weight.", "The empty d shell of Cs isn't projected on, so the other atoms' shares take in part of that weight.", "These states are calculated without spin–orbit coupling, which would split Br 4p and Cs 5p.", "The remaining notes are on the crystal's structure and ground state.", "r²SCAN+rVV10 can choose the wrong magnetic order, or give one to a crystal that really has none."], "caution": "The crystal's structure or ground state is in some doubt; see the notes after the results.", "structure": {"cell": {"a": 18.664, "b": 9.057, "c": 9.081}, "sites": [["Cs", "4a", 0, 0, 0], ["Cs", "16g", 0.1399, 0.1757, 0.3252], ["As", "8f", 0, 0.0938, 0.5935], ["Br", "8d", 0.2057, 0, 0]], "relaxed_in": "r²SCAN+rVV10", "starting_structure": "a calculated one from the Alexandria database"}, "values": {"filled_shells": {"Cs 5p": {"electrons_per_atom": 6.0, "centre_eV": -9.94, "lower_mark_eV": -10.5, "upper_mark_eV": -9.6}, "As 4s": {"electrons_per_atom": 1.8, "centre_eV": -9.81, "lower_mark_eV": -11.9, "upper_mark_eV": -7.8}, "As 4p": {"electrons_per_atom": 4.2, "centre_eV": -1.61, "lower_mark_eV": -4.4, "upper_mark_eV": -0.1}, "Br 4p": {"electrons_per_atom": 5.8, "centre_eV": -4.21, "lower_mark_eV": -4.4, "upper_mark_eV": -4.0}}, "shares_within_0.3_eV_of_the_valence_band_top_percent": {"As 4p": 84, "the rest": 16}, "shares_within_0.3_eV_of_the_conduction_band_bottom_percent": {"As 4p": 84, "the rest": 15}, "shares_of_the_highest_filled_state_percent": {"As 4p": 85, "the rest": 15}, "shares_of_the_lowest_empty_state_percent": {"As 4p": 79, "the rest": 21}}, "ground_state": {"method": "r²SCAN+rVV10", "program": "our DFT code", "energy_above_hull_meV_per_atom": 18, "magnetic_order": "antiferromagnetic"}, "notes_on_the_results": {"notes": ["The highest energy at which Cs 5p holds most of the states is −9.43 eV, and the next band begins 0.90 eV above that.", "The remaining notes are on the crystal's structure and ground state.", "In r²SCAN+rVV10, a gap as narrow as this crystal's is often half the real one, or less."]}, "run_times": {"this_property": ["Our DFT code, r²SCAN+rVV10 single point with density of states (36 atoms, 36 k-points, 150-point k-mesh for the density of states, spin-polarised): 11 min on 16 vCPUs (Intel Xeon)."]}}